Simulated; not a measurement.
{"formula": "SrFe12B6", "space_group": "R-3m", "property": "relaxed structure and formation energy", "method": {"name": "r²SCAN", "program": "dft", "known_error": "On magnetic metals in our tests, it missed measured formation enthalpies by 0.08 eV per atom and volumes by 2% on average. Its competing phases and elements may have used any of our builds. Put on one zero, their energies agreed within 0.13 meV per atom in nine of ten, but about one magnetic run in fifty ended in another state."}, "notes": ["A learned potential took the relaxation's first steps, and DFT finished it. No distortion of lower symmetry was looked for, except any that an order of spins or orbitals brings, so the crystal may be unstable against one.", "The hull is built from a list of measured and predicted phases of these elements, in the same method. Most of those were relaxed by a learned potential and then loosely by DFT, which in a few left the potential's cell as it was.", "In our tests the cohesive energies of 22 transition metals missed by 0.4 eV per atom on average, and a compound carries its elements' errors in proportion.", "The states at the Fermi level are averaged over about 0.1 eV.", "A label such as Fe1 counts that element's sites, in the structure's order.", "Our list of phases has no other structure of this formula, so none was compared.", "r²SCAN puts the magnetic metals Cr, Fe and Co too low in energy beside many of their compounds, so one that has been made can seem unstable, most of all where that element is among its competing phases. In our tests, the formation energies of CoSb, Co₂P, Zr₂Co, HfCo₂, FeGe, FeSi and Cr₃Si lay about 0.1 to 0.2 eV per atom above measured ones, but those of Pt's alloys with Cr or Fe (CrPt₃, FePt, FePt₃ and Fe₃Pt) lay about as far below.", "r²SCAN can give a metal moments that are too large, or that the real one lacks, and can choose the wrong order."], "values": {"formation_energy_eV_per_atom": -0.112, "energy_above_hull_meV_per_atom": 119, "cohesive_energy_eV_per_atom": 5.11, "band_gap_eV": 0.0, "states_at_fermi_level_per_eV_per_atom": 0.51, "unenhanced_sommerfeld_coefficient_mJ_per_K2_per_mol_of_atoms": 1.19, "density_g_per_cm3": 6.67, "volume_Å3_per_atom": 10.78, "magnetic_order": "ferromagnetic", "kind_of_order_is_decided_in_this_method": true, "net_moment_μB_per_formula_unit": 26.46, "dimensions_of_bonding": 3, "is_polar": false, "nearest_neighbours_Å": {"Fe–B": 2.06, "Sr–B": 3.11}, "neighbours": {"Sr": "6 B at 3.11 Å and 18 Fe (6 at 3.14 and 12 at 3.32 Å)", "Fe1": "4 B (2 at 2.06 and 2 at 2.10 Å), 7 Fe at 2.51 to 2.62 Å and 2 Sr at 3.32 Å", "Fe2": "3 B (1 at 2.15 and 2 at 2.21 Å), 9 Fe at 2.50 to 2.64 Å and 1 Sr at 3.14 Å [1 more B at 2.87 Å]", "B": "7 Fe at 2.06 to 2.21 Å and 1 Sr at 3.11 Å [BFe₇Sr square antiprism]"}, "lowest_mixture_of_other_formulas": [{"formula": "Fe2B", "space_group": "I4/mcm", "share_of_atoms": 0.947, "formation_energy_eV_per_atom": -0.243, "structure_is_from": "the Materials Project"}, {"formula": "Sr", "share_of_atoms": 0.053}], "energy_above_that_mixture_meV_per_atom": 119}, "structure": {"cell": {"a": 9.724, "c": 7.501}, "sites": [["Sr", "3a", 0, 0, 0], ["Fe", "18g", 0.3707, 0, 0.5], ["Fe", "18h", 0.0896, 0.9104, 0.3668], ["B", "18h", 0.1501, 0.8499, 0.619]], "relaxed_in": "r²SCAN", "before_relaxation": {"source": "a guess, made by putting other elements into another crystal's structure, and relaxing or resizing it with learned potentials", "space_group": "R-3m", "cell": {"a": 9.664, "c": 7.489}, "sites": [["Sr", "3a", 0, 0, 0], ["Fe", "18g", 0.3718, 0, 0.5], ["Fe", "18h", 0.0894, 0.9106, 0.365], ["B", "18h", 0.1516, 0.8484, 0.6158]]}}, "notes_on_the_results": {"notes": ["The formation energy is relative to fcc Sr (ferromagnetic in r²SCAN, unlike the real metal; the moments lower that metal by about 8 meV per Sr atom), ferromagnetic bcc Fe and α-rhombohedral B.", "The relaxed crystal is itself among the listed phases, one built by analogy with a form of SrNi₁₂B₆."]}, "run_times": {"relaxation_and_ground_state": ["The learned potential PET-OMat, first guess at the structure, which DFT may not use (19 atoms): 5 s on 4 vCPUs (AMD EPYC).", "r²SCAN single point, 3 runs: from 17 s (19 atoms, 54 k-points, spin-polarised) to 42 s (38 atoms, 3×3×3 k-mesh, spin-polarised) on 4 vCPUs (Intel Xeon), summing to 79 s.", "r²SCAN single point, 22 runs (spin-polarised): from 5 s (19 atoms, 160 k-points, light settings) to 77 s (76 atoms, 128 k-points) on 16 vCPUs, summing to 9.3 min.", "r²SCAN relaxation, 5 runs (spin-polarised): from 20 s (38 atoms, 108 k-points, 9 steps) to 5.7 min (76 atoms, 50 k-points, 11 steps) on 16 vCPUs, summing to 8.7 min.", "r²SCAN single point with band energies (19 atoms, 448 k-points, bands at 164 k-points, spin-polarised): 63 s on 16 vCPUs (Intel Xeon).", "Together these used 5.2 vCPU-hours."]}}